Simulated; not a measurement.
{"formula": "BaSi4O9", "space_group": "P-6c2", "property": "refractive index and optical absorption", "method": {"name": "r²SCAN by independent particles, moved to HSE06's gap, without excitons, local fields, phonons or spin–orbit coupling", "program": "dft", "known_error": "In our tests on 54 crystals with direct gaps over 1.2 eV, it missed the refractive index measured below the gap by 3% on average, while Abbe numbers were about a quarter too high, and absorption near the edge was often only half the measured."}, "notes": ["The onsets share the error of HSE06's gap. In our tests on 19 crystals other than halides to which it gave over 6 eV, HSE06 missed the measured gap, mostly an edge of absorption, by 0.65 eV on average, and was usually too narrow.", "The remaining notes are on the crystal's structure and ground state.", "The gap in r²SCAN is typically 20 to 30% too narrow, by our tests."], "structure": {"cell": {"a": 6.511, "c": 9.376}, "sites": [["Ba", "2a", 0, 0, 0], ["Si", "2c", "1/3", "2/3", 0], ["Si", "6k", 0.4544, 0.0328, 0.25], ["O", "6k", 0.4024, 0.2567, 0.25], ["O", "12l", 0.1103, 0.4395, 0.107]], "relaxed_in": "r²SCAN", "starting_structure": "a calculated one from the Materials Project"}, "values": {"refractive_index_at_long_wavelengths": 1.63, "electronic_permittivity": 2.67, "refractive_index_at_589_nm": 1.65, "refractive_index_at_589_nm_by_polarisation": {"across c": 1.65, "along c": 1.64}, "birefringence_at_long_wavelengths": 0.012, "birefringence_at_589_nm": 0.013, "abbe_number": 82, "onset_of_direct_absorption_at_1_per_μm_eV": 7.61, "onset_above_band_gap_eV": 1.42, "onset_of_direct_absorption_at_10_per_μm_eV": 8.72, "direct_absorption_at_589_nm_per_μm": 0, "efficiency_of_an_ideal_solar_cell_0.5_μm_thick_by_direct_absorption_percent": 0.0}, "ground_state": {"method": "r²SCAN", "program": "dft", "energy_above_hull_meV_per_atom": 9, "magnetic_order": "none"}, "notes_on_the_results": {"notes": ["Every transition is moved up by 1.15 eV, which makes the least direct gap 6.40 eV, as in HSE06. The band gap in HSE06 is 6.19 eV, and without phonons nothing is absorbed between the two.", "The transition across r²SCAN's least direct gap, at Γ, is weak: its Kane energy 2|p|²/m is 0.08 eV, as a mean over polarisations (0.00 across c and 0.23 along c). The first transition at that point whose mean Kane energy is 1 eV or more lies 1.22 eV higher.", "Direct absorption that is under 1 per μm, but can still matter in a thick piece, begins at the least direct gap of 6.40 eV.", "The polarisations' onsets lie close together: their spread, from where one reaches 1 per μm to where all do, is 0.07 eV.", "Up to 13 eV, the mean ε₂, smoothed, has peaks of 1.7 at 9.5 eV and 3.0 at 10.6 eV."]}, "run_times": {"this_property": ["HSE06 single point with band energies (28 atoms, 18 k-points, bands at 1 k-point): 50 s on 16 vCPUs (AMD EPYC).", "r²SCAN single point with independent-particle optics, 2 runs (28 atoms, 75 k-points): 20 s (1 k-point for the optics, 60 empty bands) and 14 min (88 empty bands) on 4 vCPUs (AMD EPYC).", "Together these used 70 vCPU-minutes."]}}